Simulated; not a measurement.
{"step": "SiH4* → SiH3* + H*", "covered_by": "Cl*, 14 in the cell, or 9.1 a nm²", "face": "NbSi₂(10-12)", "about": "Part of a network of reactions for the thermal atomic layer deposition of NbSi2 on itself. The slab was cut from the crystal at rev-vdW-DF2's lattice (a = 4.810, c = 6.607 Å), and is 7.6 Å thick, with its lowest 52% of atoms held and Si outermost. In rev-vdW-DF2 it had the lowest surface energy, by only 1 to 3%, of 24 endings of 6 low-index faces that aren't polar, each in its smallest cell, at chemical potentials midway between those of the film's equilibria with its two neighbouring solids. In rev-vdW-DF2's tests of this slab with Cl, CO and an adatom, a finer k-mesh than the energies' moved an energy of adsorption by up to 0.006 eV (0.5%), a wider cell (where the site was the same) by 0.01 eV (1.0%), and more held layers by 0.03 eV (2.5%), where the percentages are of those energies' mean size.", "method": "Plane-wave PAW DFT in our DFT code. rev-vdW-DF2 made the structures and vibrations, from starts that learned potentials proposed, and r²SCAN+rVV10, optB88-vdW and RPBE are single points on those structures. optB88-vdW is close kin to rev-vdW-DF2, so their agreement shows little. RPBE has no dispersion, so it binds large fragments too weakly, to the slab and to each other. A star marks what is adsorbed. Energies are electronic, with no zero-point energy unless they say so. PET-MAD ran with D3 dispersion. The slab is Nb27Si60, with its lowest 45 atoms held, in a cell of 1.53 nm² by 22.5 Å, with a dipole correction. Its k-mesh is 2×2 shifted for structures and 3×3 shifted for energies, which are extrapolated from a Gaussian smearing of 0.2 eV. Each energy had a search for lower electronic states. rev-vdW-DF2's also tested for a magnet, and the other methods have spin only where it found one. In a bond or a structure the slab's atoms are marked (s) and the layer's (l), and z is from the slab's highest atom under the layer alone. Atoms count as bonded within 1.22 times the sum of their covalent radii plus 0.1 Å, and hollows of different stacking aren't told apart. Wavenumbers are with the slab held still, so by the reduced mass the stretch of a bond to one of its atoms is too low, by up to about half where that atom is much the lighter. The layer is held still too, so the stretch of a heavy atom's bond to one of its light atoms can be several times too low. The layer's copies are spectators, and whatever the equation names is added to them. Every structure has that same count, which stay whole on the slab but are arranged anew, and its energy is taken against the layer alone, as its own search arranged it, which needn't be the lowest way. What is added can squeeze the spectators into the rest of a small cell, which can cost more than on a wide face at this coverage. Only a metal atom that is added, bare or in a complex, may bond to spectators, and not if one of its ligands is their like. Any other bond to one counts as another species, and so as another step. Whether such a layer would form, or last at a process's temperature, isn't tested here. Each reactant and product is at its lowest found, in a cell of its own with the whole layer. But SiH4* was sought by landing the free molecule, so a lower form may lie behind a barrier. A path may pass through such a form, and the values still count from the given one.", "the_layer_alone_in_rev-vdW-DF2": {"copies_by_their_bonds": {"Cl to 1 Nb and 1 Si": 9, "Cl to 1 Si": 4, "Cl to 2 Nb": 1}, "it_rebuilds_the_face": "It moves atoms of the slab by up to about 1.6 Å."}, "search": "The learned potential PET-MAD began 18 scans and 40 guesses with the bonds half made, tried tops in 64 further arrangements of the spectators, and refined the lowest. DFT tried 1 of its lowest paths, and a lower one may exist. Moves between sites, of the spectators too, are taken to be faster than the step.", "known_errors": ["Against 15 barriers of small molecules on Ru, Rh, Ir and NiAl, derived from measurements (three are those of functionals that match molecular beams, one of them RPBE), the mean absolute error was 0.41 eV (46% of the mean size) in rev-vdW-DF2, 0.50 (55%) in r²SCAN+rVV10, 0.35 (39%) in optB88-vdW and 0.16 (18%) in RPBE. On average rev-vdW-DF2 put the 7 from the gas 0.56 eV (77%) too low, the 5 splittings on the surface 0.29 eV (31%) too low and the 3 recombinations 0.28 eV (22%) too high. In rev-vdW-DF2, 29 differences between them of over 0.2 eV (0.87 on average) were 58% off, and 86% had the right sign. So rev-vdW-DF2 missed our pass mark (0.2 eV and 25%, with differences under 50% off and 85% right in sign). RPBE met it. Trends between faces are barely tested. No measured case had a halogen, a precursor or a large ligand, or was on Mo or a silicide.", "That check is of clean faces. Among spectators only two values were checked, water's binding among O on Ru and CO's barrier to burning among O on Rh (with 0.44 of a layer, against the measured 0.5), and the mean absolute error was 0.18 eV (20% of the mean size) in rev-vdW-DF2, 0.33 (37%) in r²SCAN+rVV10, 0.18 (21%) in optB88-vdW and 0.27 (30%) in RPBE. These are too few for a pass.", "A lower arrangement may exist. A fragment that is no step's reactant has seldom had such a start.", "Of 161 random states and tops on covered faces, a search twice as long from another seed found one lower by over 0.1 eV for 29 (18%), by 1.12 eV at most, and only a higher one for 25. It found one for 1 of the 2 that had none.", "In 14 random cases with no spin in the narrower cells, VASP's r²SCAN+rVV10 gave the saddles' heights over their two ends within 0.008 eV of this program's on average (1.0% of their mean size), and 0.04 eV at worst."], "outcome": "On the lowest proposed path DFT found no saddle, and its start relaxed straight to the products. The top is no stationary point: DFT relaxed it with its reacting coordinates held where PET-MAD's path was highest, and with springs on any other bond within the adsorbate that was about to part.", "top_above_the_reactants_eV": {"covered": {"rev-vdW-DF2": 0.43, "r²SCAN+rVV10": 0.54, "optB88-vdW": 0.74, "RPBE": 0.75, "range": "0.32 eV, 52% of their mean size (0.31 eV without RPBE)"}, "clean": {"rev-vdW-DF2": 0.03, "r²SCAN+rVV10": 0.04, "optB88-vdW": 0.05, "RPBE": 0.04}}, "top_above_the_free_molecule_eV": {"covered": {"r²SCAN+rVV10": 0.29, "optB88-vdW": 0.4, "RPBE": 0.91, "signs": "agree"}, "clean": {"rev-vdW-DF2": -0.82, "r²SCAN+rVV10": -0.87, "optB88-vdW": -0.64, "RPBE": -0.18}}, "top_above_the_products_eV": {"covered": {"rev-vdW-DF2": 0.46, "r²SCAN+rVV10": 0.76, "optB88-vdW": 0.65, "RPBE": 0.31, "range": "0.45 eV, 83% of their mean size (0.30 eV without RPBE)"}, "clean": {"rev-vdW-DF2": 0.54, "r²SCAN+rVV10": 0.65, "optB88-vdW": 0.64, "RPBE": 0.54}}, "reaction_energy_eV": {"covered": {"rev-vdW-DF2": -0.03, "r²SCAN+rVV10": -0.21, "optB88-vdW": 0.1, "RPBE": 0.44, "range": "0.65 eV, 333% of their mean size (0.31 eV without RPBE)", "signs": "differ"}, "clean": {"rev-vdW-DF2": -0.51, "r²SCAN+rVV10": -0.61, "optB88-vdW": -0.59, "RPBE": -0.5}}, "rates": {"about": "By transition-state theory, at kT/h over the highest in free energy of the top and the two sides, with no tunnelling, diffusion or count of equivalent paths. Where two fragments meet, a constant is per site, and is to be multiplied by both coverages. The adsorbate's atoms vibrate harmonically on a rigid slab, with imaginary modes and those under 50 cm⁻¹ raised to that, which understates the entropy of what is loosely bound. They leave out the layer's own vibrations and the entropy of its arrangements.", "°C": [200, 300, 400], "forward": {"rev-vdW-DF2_zero_point_change_to_the_top_eV": -0.07, "rev-vdW-DF2_prefactor_over_the_top_at_300_°C_per_s": "2.0e+10", "log10_rate_constant_per_s": {"rev-vdW-DF2": [6.5, 7.1, 7.5], "r²SCAN+rVV10": [5.3, 6.1, 6.7], "optB88-vdW": [3.2, 4.4, 5.2], "RPBE": [3.1, 4.3, 5.2], "range": [3.4, 2.8, 2.3], "range_without_RPBE": [3.3, 2.7, 2.3]}}, "backward": {"rev-vdW-DF2_zero_point_change_to_the_top_eV": -0.09, "rev-vdW-DF2_prefactor_over_the_top_at_300_°C_per_s": "3.7e+12", "log10_rate_constant_per_s": {"rev-vdW-DF2": [8.5, 9.3, 9.8], "r²SCAN+rVV10": [5.4, 6.7, 7.6], "optB88-vdW": [6.5, 7.6, 8.4], "RPBE": [10.1, 10.6, 10.9], "range": [4.7, 3.9, 3.3], "range_without_RPBE": [3.1, 2.6, 2.2]}}, "from_the_gas": {"about": "Of an ideal gas that is trapped at every collision, and then either leaves or takes this step, on 15 sites a nm². It assumes a free way to where the path begins, which may be a ready hole in the layer, so the real chance may be orders of magnitude lower.", "collisions_per_site_and_s_at_10_Pa": [14000.0, 13000.0, 12000.0], "log10_chance_per_collision_if_the_way_in_is_free": {"rev-vdW-DF2": [-5.1, -4.8, -4.5], "r²SCAN+rVV10": [-6.3, -5.8, -5.4], "optB88-vdW": [-7.5, -6.8, -6.2], "RPBE": [-13.0, -11.3, -10.0], "range": [7.9, 6.5, 5.5], "range_without_RPBE": [2.4, 2.0, 1.7]}}}, "in_rev-vdW-DF2": {"apart": {"SiH4*": "it lies clear of the slab", "H*": "H to 1 Nb and 1 Si", "SiH3*": "Si to 1 Si"}, "along_the_path": {"top": {"eV_against_the_top_on_the_structures_mesh": 0.0, "parting_Si1–H3_Å": 2.09, "bonded": "Si to 2 Nb and 3 Si; H to 1 Si; H to 1 Nb (×2)"}, "after": {"eV_against_the_top_on_the_structures_mesh": -0.14, "parting_Si1–H3_Å": 2.79, "bonded": "Si to 2 Nb and 3 Si; H to 1 Si; H to 1 Nb and 1 Si; H to 1 Nb"}}, "at_the_top": {"bonds_to_the_slab_Å": {"Si1–Nb(s)": [2.56, 2.65], "Si1–Si(s)": [2.71, 2.73, 2.86], "H2–Si(s)": [1.71], "H3–Nb(s)": [1.82], "H4–Nb(s)": [1.86]}, "own_bonds_Å": {"Si1–H2": 1.66, "Si1–H4": 1.72, "Si1–H5": 1.49}, "bader_charge_e": -0.68, "bader_charges_e": {"Si1": 1.38, "H2": -0.66, "H3": -0.33, "H4": -0.5, "H5": -0.58}, "work_function_eV": {"the_layer_alone": 5.21, "with_it": 5.26}, "wavenumbers_cm-1": "228i 207 235 296 406 573 619 646 753 1055 1233 1334 1522 1671 2184", "to_the_nearest_spectators_Å": ["H3–Cl(l) 2.68", "H2–Cl(l) 2.81", "H2–Cl(l) 2.82"], "structure_Å": "Si1 0.00 0.00 0.34; H2 -1.18 -1.17 0.43; H3 0.08 2.07 0.02; H4 1.25 -1.18 0.42; H5 0.04 0.23 1.81; Nb(s) 0.13 1.52 -1.71; Nb(s) 1.47 -1.32 -1.43; Si(s) -2.32 0.58 -0.95; Si(s) -0.79 -2.40 -0.68; Si(s) 2.56 0.92 -0.53; Cl(l) 0.49 4.45 1.18; Cl(l) -3.77 -2.25 0.62; Cl(l) -0.52 -3.86 0.98"}}, "notes": ["SiH4* is bound differently on the clean face (Si to 2 Nb and 1 Si; H to 1 Nb (×2)), so the two faces' values are of unlike states.", "In RPBE the reactant lies above the free molecule at this structure, so barriers and rates from that state mean little there."], "doubts": ["The barrier to getting through the layer from the gas has no estimate here, and may be what limits this step.", "Some of these results are doubtful; see the notes after them."], "notes_on_the_results": {"doubts": ["SiH4*, with the layer, moves an atom of the slab by about 1.56 Å, so it doesn't simply lie on the face as that was cut.", "In rev-vdW-DF2 1 of 6 starts of SiH4* didn't stay as they were. The lowest of those became SiH3* + H*, 0.27 eV above the given state, which may be short-lived.", "In rev-vdW-DF2 1 of 2 starts of SiH4* on the clean face didn't stay as they were. The lowest of those became SiH3* + H*, 0.02 eV below the given state, which may be short-lived.", "H*, with the layer, moves an atom of the slab by about 1.73 Å, so it doesn't simply lie on the face as that was cut.", "SiH3*, with the layer, moves an atom of the slab by about 1.6 Å, so it doesn't simply lie on the face as that was cut.", "In rev-vdW-DF2 1 of 5 starts of SiH3* didn't stay as they were. The lowest of those moved an atom of the surface by 2.3 Å, 0.53 eV above the given state.", "The top, with the layer, moves an atom of the slab by about 1.59 Å, so it doesn't simply lie on the face as that was cut."]}, "run_times": ["a search for a fragment's layers with the learned potential PET-MAD (107 atoms): 3,596 s on 16 vCPUs (AMD EPYC).", "anneals by molecular dynamics, and relaxations with a learned potential, and not DFT (101 atoms): 86 s on one shared H100.", "relaxations with a learned potential, and not DFT (101 atoms): 1 s on one shared H100.", "rev-vdW-DF2 relaxation of a slab in our DFT code, 5 runs (101 atoms): 80 to 196 s each on 16 vCPUs (AMD EPYC, Intel Xeon).", "rev-vdW-DF2 single point on a slab in our DFT code, with a search for lower electronic states, 3 runs (101 to 106 atoms): 61 to 546 s each on 16 vCPUs (AMD EPYC, Intel Xeon).", "a search for a fragment's poses with the learned potential PET-MAD (92 atoms): 183 s on 16 vCPUs (AMD EPYC).", "a search for a step's saddles with the learned potential PET-MAD, 2 runs (92 to 106 atoms): 335 to 1,401 s each on 16 vCPUs (AMD EPYC).", "a search for a fragment's poses among spectators with the learned potential PET-MAD (106 atoms): 1,229 s on 16 vCPUs (AMD EPYC).", "rev-vdW-DF2 search for a saddle and its ends in our DFT code, with the learned potential PET-MAD choosing the steps (106 atoms): 1,002 s on 16 vCPUs (Intel Xeon).", "r²SCAN+rVV10 single point on a slab in our DFT code, with a search for lower electronic states, 2 runs (101 to 106 atoms): 129 to 160 s each on 16 vCPUs (AMD EPYC).", "optB88-vdW single point on a slab in our DFT code, with a search for lower electronic states, 2 runs (101 to 106 atoms): 44 to 55 s each on 16 vCPUs (AMD EPYC).", "RPBE single point on a slab in our DFT code, with a search for lower electronic states, 2 runs (101 to 106 atoms): 47 to 56 s each on 16 vCPUs (AMD EPYC).", "rev-vdW-DF2 force constants of an adsorbate by finite differences in our DFT code (106 atoms): 432 s on 16 vCPUs (AMD EPYC)."]}